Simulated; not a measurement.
{"formula": "NaAgSn2Br6", "space_group": "R3", "property": "band gap", "method": {"name": "HSE06, without phonons or spin–orbit coupling, but for the values that name the coupling", "program": "dft", "known_error": "In our tests on 80 compounds of Cu or Ag, HSE06 missed the measured gap by 0.35 eV on average, and was usually too narrow."}, "notes": ["HSE06's band edges were sought on its k-mesh, at points where the ground state's bands lie at or near their edges, and where its own levels pointed to a narrower gap. So a place that symmetry doesn't fix is usually taken from those bands, and is only rough.", "The change that spin–orbit coupling makes to the gap is from HSE06 made self-consistent with it.", "If this is a halide perovskite, its gap with the coupling is far too narrow: in our tests by 0.5 eV with germanium, and in static cubic cells by 1.1 to 2.1 with tin and 1.5 with lead.", "Coordinates of k are in the reciprocal axes of the conventional cell."], "values": {"band_gap_eV": 3.05, "gap_type": "indirect", "valence_top_at": "Γ", "conduction_bottom_at": "near k = (0.01, 0.26, 0.36)", "least_direct_gap_eV": 3.16, "least_direct_gap_at": "Γ", "band_gap_with_spin_orbit_eV": 2.87, "gap_type_with_spin_orbit": "indirect, but nearly direct", "least_direct_gap_with_spin_orbit_eV": 2.89}, "structure": {"cell": {"a": 7.486, "c": 19.587}, "sites": [["Na", "3a", 0, 0, 0], ["Ag", "3a", 0, 0, 0.4956], ["Sn", "3a", 0, 0, 0.1919], ["Sn", "3a", 0, 0, 0.6894], ["Br", "9b", 0.0238, 0.7175, 0.5987], ["Br", "9b", 0.0262, 0.3106, 0.1008]], "relaxed_in": "r²SCAN+rVV10", "starting_structure": "a calculated one from the Alexandria database"}, "ground_state": {"method": "r²SCAN+rVV10", "program": "dft", "energy_above_hull_meV_per_atom": 39, "band_gap_eV": 2.63, "band_gap_with_spin_orbit_eV": 2.46, "magnetic_order": "none"}, "notes_on_the_results": {"notes": ["At their nearest, the two edges' k-points lie 0.28 Å⁻¹ apart."]}, "run_times": {"this_property": ["HSE06 single point with band energies, 2 runs (10 atoms): 31 s (3×3×3 k-mesh, bands at 2 k-points) and 37 s (16 k-points, bands at 3 k-points) on 16 vCPUs (Intel Xeon).", "HSE06+SOC single point with band energies (10 atoms, 16 k-points, bands at 3 k-points): 2.9 min on 16 vCPUs (Intel Xeon).", "Together these used 65 vCPU-minutes."]}}